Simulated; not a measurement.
{"formula": "Ti4Rh5In", "space_group": "P4/mmm", "property": "relaxed structure and formation energy", "method": {"name": "r²SCAN", "program": "dft", "known_error": "On alloys and other crystals with few anions or none in our tests, it missed measured formation enthalpies by 0.05 eV per atom and volumes by 1.5% on average. Its competing phases and elements may have used any of our builds. Put on one zero, their energies agreed within 0.13 meV per atom in nine of ten, but about one magnetic run in fifty ended in another state."}, "notes": ["A learned potential took the relaxation's first steps, and DFT finished it. No distortion of lower symmetry was looked for, except any that an order of spins or orbitals brings, so the crystal may be unstable against one.", "The hull is built from a list of measured and predicted phases of these elements, in the same method. Most of those were relaxed by a learned potential and then loosely by DFT, which in a few left the potential's cell as it was.", "In our tests the cohesive energies of 22 transition metals missed by 0.4 eV per atom on average, and a compound carries its elements' errors in proportion.", "The states at the Fermi level are averaged over about 0.1 eV.", "A label such as Ti1 counts that element's sites, in the structure's order.", "The formation energy is relative to ω-Ti (lower in r²SCAN than its usual form), fcc Rh and tetragonal In.", "Our list of phases has no other structure of this formula, so none was compared."], "values": {"formation_energy_eV_per_atom": -0.77, "energy_above_hull_meV_per_atom": 29, "cohesive_energy_eV_per_atom": 5.6, "band_gap_eV": 0.0, "states_at_fermi_level_per_eV_per_atom": 0.98, "unenhanced_sommerfeld_coefficient_mJ_per_K2_per_mol_of_atoms": 2.3, "density_g_per_cm3": 9.01, "volume_Å3_per_atom": 15.13, "magnetic_order": "none", "dimensions_of_bonding": 3, "is_polar": false, "nearest_neighbours_Å": {"Ti–Rh": 2.59, "Rh–In": 2.88}, "neighbours": {"Ti1": "8 Rh (4 at 2.69 and 4 at 2.70 Å) and 6 Ti (4 at 2.99, 1 at 3.32 and 1 at 3.33 Å)", "Ti2": "8 Rh (4 at 2.59 and 4 at 2.68 Å) and 5 Ti (4 at 2.99 and 1 at 3.32 Å)", "Rh1": "8 Ti at 2.69 Å and 4 Rh at 2.99 Å", "Rh2": "8 Ti (4 at 2.68 and 4 at 2.70 Å) and 4 Rh at 2.99 Å", "Rh3": "4 Ti at 2.59 Å, 4 In at 2.88 Å and 4 Rh at 2.99 Å", "In": "8 Rh at 2.88 Å and 4 In at 2.99 Å [cuboctahedron]"}, "shortest_distances_of_other_pairs_Å": {"Ti–In": 3.45}, "lowest_mixture_of_other_formulas": [{"formula": "Ti9Rh11", "space_group": "I4/m", "share_of_atoms": 0.5, "formation_energy_eV_per_atom": -0.842, "structure_is_from": "our own calculations"}, {"formula": "Ti2Rh3In2", "space_group": "R-3m", "share_of_atoms": 0.35, "formation_energy_eV_per_atom": -0.731, "structure_is_from": "Alexandria"}, {"formula": "TiRh", "space_group": "Cmcm", "share_of_atoms": 0.15, "formation_energy_eV_per_atom": -0.814, "structure_is_by_analogy": true}], "energy_above_that_mixture_meV_per_atom": 29}, "structure": {"cell": {"a": 2.995, "c": 16.876}, "sites": [["Ti", "2g", 0, 0, 0.0986], ["Ti", "2g", 0, 0, 0.2955], ["Rh", "1c", 0.5, 0.5, 0], ["Rh", "2h", 0.5, 0.5, 0.1977], ["Rh", "2h", 0.5, 0.5, 0.3843], ["In", "1b", 0, 0, 0.5]], "relaxed_in": "r²SCAN", "before_relaxation": {"source": "a calculated one from the Alexandria database", "space_group": "P4/mmm", "cell": {"a": 3.106, "c": 16.057}, "sites": [["Ti", "2g", 0, 0, 0.096], ["Ti", "2g", 0, 0, 0.2921], ["Rh", "1c", 0.5, 0.5, 0], ["Rh", "2h", 0.5, 0.5, 0.1933], ["Rh", "2h", 0.5, 0.5, 0.3802], ["In", "1b", 0, 0, 0.5]]}}, "notes_on_the_results": {"notes": ["No lower state came from starting with parallel or opposed spins."]}, "run_times": {"relaxation_and_ground_state": ["The learned potential PET-MAD, first guess at the structure, which DFT may not use (10 atoms): 14 s on 4 vCPUs (AMD EPYC).", "r²SCAN single point, 15 runs (10 atoms): from 12 s (288 k-points, light settings) to 54 s (288 k-points, spin-polarised, light settings) on 4 vCPUs (AMD EPYC), summing to 6.2 min.", "r²SCAN single point, 5 runs (20 atoms, 144 k-points, spin-polarised, light settings): 13 to 17 s each on 16 vCPUs (AMD EPYC), summing to 74 s.", "r²SCAN relaxation, 2 runs (10 atoms): 9 s (324 k-points, 5 steps) and 16 s (288 k-points, 7 steps) on 16 vCPUs (AMD EPYC).", "r²SCAN single point with band energies (10 atoms, 324 k-points, bands at 169 k-points): 12 s on 16 vCPUs (AMD EPYC).", "Together these used 55 vCPU-minutes."]}}